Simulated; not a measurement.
{"formula": "LiMnO2", "space_group": "I4_1/amd", "property": "magnetic ground state among collinear orders", "method": {"name": "r²SCAN+U (U = 1.7 eV on Mn)", "program": "dft", "known_error": "On oxides and halides with a U in our tests, it told rightly whether a magnet has a net moment or is an antiferromagnet in 158 of 184, missed measured ordered moments by 0.3 μB on average, and gave an order to 10 of 11 that really have none. Its competing phases and elements may have used one too. Put on one zero, their energies agreed within 0.13 meV per atom in nine of ten, but about one magnetic run in fifty ended in another state."}, "notes": ["The moments are spins alone, and a site's is that within a sphere whose radius is about 0.4 of its atom's shortest bond.", "A real form can lie above another if it is made at high pressure or temperature. DFT can also misrank two forms, as r²SCAN puts rutile above anatase, and hcp Co above bcc.", "In our tests on oxides, the gap in r²SCAN with a U missed measured ones by 0.5 eV on average, and was about as often too wide as too narrow."], "caution": "Some of these results are doubtful; see the notes after them.", "structure": {"origin_choice": 2, "cell": {"a": 5.656, "c": 9.241}, "sites": [["Li", "8c", 0, 0, 0], ["Mn", "8d", 0, 0, 0.5], ["O", "16h", 0, 0.0187, 0.2494]], "relaxed_in": "r²SCAN+U (U = 1.7 eV on Mn)", "starting_structure": "a measured one from the Crystallography Open Database"}, "values": {"magnetic_order": "antiferromagnetic", "kind_of_order_is_decided_in_this_method": true, "net_moment_μB_per_formula_unit": 0.0, "site_moments_μB": {"Mn": [3.3, -3.3], "O": [0.05, -0.05]}, "list_of_orders": [{"order": "the ground state's order (spins opposed in all of the Mn–Mn pairs at 2.83 Å, half at 3.06 Å and all at 5.43 Å)", "energy_meV_per_magnetic_atom": -56}, {"order": "spins opposed in all of the Mn–Mn pairs at 2.83 Å, half at 3.06 Å and none at 5.43 Å", "energy_meV_per_magnetic_atom": -56}, {"order": "spins opposed in half of the Mn–Mn pairs at 2.83 Å, 3/4 at 3.06 Å and half at 5.43 Å", "energy_meV_per_magnetic_atom": -39}, {"order": "spins opposed in half of the Mn–Mn pairs at 2.83 Å, half at 3.06 Å and half at 5.43 Å", "energy_meV_per_magnetic_atom": -33}, {"order": "parallel spins", "energy_meV_per_magnetic_atom": 0}]}, "ground_state": {"method": "r²SCAN+U", "program": "dft", "energy_above_hull_meV_per_atom": 17}, "notes_on_the_results": {"notes": ["By their coarse meshes of k-points, the list's energies can be several meV off.", "The crystal lies 17 meV per atom above another structure of this formula, one built by analogy with a form of LiDyO₂, in space group P2_1/c.", "Spins are opposed in all of the Mn–Mn pairs at 2.83 Å and in half at 3.06 Å. The spins form alternating (110) layers, 2.0 Å apart.", "This is the lowest state found from eight collinear starts. The list's distances and energies, per Mn, are from rougher runs with fewer k-points, on the structure relaxed from parallel spins. With the two compared states relaxed and with the full k-points, this state lies 57 meV per Mn below parallel spins. The list leaves out further states, from −30 up.", "In its magnetic order, a distortion strains the crystal by up to 0.2%, which is averaged out in the structure that is given.", "The electrons with a U may settle in several states, and this is the lowest that a search found in this cell."]}}